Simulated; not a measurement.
{"formula": "BSb", "space_group": "F-43m", "property": "an insulator's quasiparticle gap, as photoemission measures it", "method": {"name": "G₀W₀, starting from the crystal as relaxed in r²SCAN", "program": "dft", "settings": {"start": "r²SCAN"}, "as_run": ["G₀W₀ from r²SCAN, by the DFT code, on the structure that r²SCAN relaxed in the DFT code, with the screening's full dependence on frequency and without spin–orbit coupling or phonons."], "by_quantity": ["band gap, least direct gap: G₀W₀ from r²SCAN"], "in_general": "One step of many-body perturbation theory corrects a starting functional's band edges for screened exchange and correlation. Excitons, phonons and spin–orbit coupling, which usually lower absorption edges, are left out. Started from r²SCAN it averaged 0.1 eV above 24 simple solids' measured gaps, and started from HSE06 0.3, scattering by 0.2. From r²SCAN, shallow filled d levels left gaps too narrow, by 1.4 eV in CuCl and 0.5 in ZnO, probably partly because our basis is incomplete. The DFT code calculates the quasiparticle levels. Our own scripts extrapolate them in plane waves and k-points, interpolate the corrections onto the crystal's denser bands, and for heavy atoms may estimate spin–orbit coupling from its effect in r²SCAN."}, "notes": ["G₀W₀ from r²SCAN, by the DFT code, on the structure that r²SCAN relaxed in the DFT code, with the screening's full dependence on frequency and without spin–orbit coupling or phonons."], "structure": {"cell": {"a": 5.248}, "sites": [["B", "4a", 0, 0, 0], ["Sb", "4c", 0.25, 0.25, 0.25]], "relaxed_in": "r²SCAN", "starting_structure": "a calculated one from the Materials Project"}, "values": {"band_gap_by_G₀W₀_from_r²SCAN_in_eV": 1.31, "least_direct_gap_by_G₀W₀_from_r²SCAN_in_eV": 3.32, "excess_of_the_least_direct_gap_over_the_band_gap_by_G₀W₀_from_r²SCAN_in_eV": 2.01}, "notes_on_the_results": {"notes": ["Band gap by G₀W₀: 1.31 eV, indirect, from Γ to X. The least direct gap is 3.32 eV, at Γ.", "In r²SCAN, G₀W₀'s two edge states lie 0.86 eV apart. With bare exact exchange in place of r²SCAN's exchange and correlation they would lie 5.4 eV apart, so screening takes back 4.1 eV. The quasiparticles' weights Z are 0.79 at the top and 0.81 at the bottom.", "Convergence: 512 k-points, with the screening and the empty bands cut off at 100 eV, give an unconverged 1.14 eV. Extrapolating the mesh, from 128 and 512 points, changes that by +0.01 eV. Extrapolating the basis, by runs with harder PAW files and cutoffs of up to 600 eV on a coarser mesh, changes it by +0.16 eV. The numerical error is about ±0.05 eV, mostly from the basis.", "Spin–orbit coupling narrows r²SCAN's gap by 0.09 eV, and with its effect on each edge G₀W₀ would give about 1.22 eV."], "on_the_method": {"caveats": ["The numerical error is about ±0.05 eV, mostly from the basis."], "uncertainty_of_the_calculation": {"band gap": "0.05 eV"}}}, "run_times": {"this_calculation": ["G₀W₀@r²SCAN quasiparticle energies with their ground state, 6 runs (2 atoms): from 6 s (16 k-points, 91 bands, 100 eV screening cutoff) to 69 s (16 k-points, 1,218 bands, 600 eV screening cutoff) on 4 vCPUs (Intel Xeon), summing to 2.6 min.", "r²SCAN single point with band energies, 2 runs (2 atoms, 9×9×9 k-mesh): 13 s (bands at 1 k-point) and 14 s (bands at 25 k-points) on 4 vCPUs (Intel Xeon).", "r²SCAN+SOC single point with band energies (2 atoms, 432 k-points, with a search for the band edges over many further k-points): 21 s on 4 vCPUs (Intel Xeon).", "Together these used 14 vCPU-minutes."]}}